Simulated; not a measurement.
{"formula": "ZrRhPdZn", "space_group": "I-4m2", "property": "relaxed structure and formation energy", "method": {"name": "r²SCAN", "program": "dft", "known_error": "On alloys and other crystals with few anions or none in our tests, it missed measured formation enthalpies by 0.05 eV per atom and volumes by 1.5% on average. Its competing phases and elements may have used any of our builds. Put on one zero, their energies agreed within 0.13 meV per atom in nine of ten, but about one magnetic run in fifty ended in another state."}, "notes": ["A learned potential took the relaxation's first steps, and DFT finished it. No distortion of lower symmetry was looked for, except any that an order of spins or orbitals brings, so the crystal may be unstable against one.", "The hull is built from a list of measured and predicted phases of these elements, in the same method. Most of those were relaxed by a learned potential and then loosely by DFT, which in a few left the potential's cell as it was.", "In our tests the cohesive energies of 22 transition metals missed by 0.4 eV per atom on average, and a compound carries its elements' errors in proportion.", "The states at the Fermi level are averaged over about 0.1 eV.", "Our list of phases has no other structure of this formula, so none was compared."], "values": {"formation_energy_eV_per_atom": -0.758, "energy_above_hull_meV_per_atom": 15, "cohesive_energy_eV_per_atom": 4.93, "band_gap_eV": 0.0, "states_at_fermi_level_per_eV_per_atom": 0.32, "unenhanced_sommerfeld_coefficient_mJ_per_K2_per_mol_of_atoms": 0.76, "density_g_per_cm3": 9.68, "volume_Å3_per_atom": 15.7, "magnetic_order": "none", "dimensions_of_bonding": 3, "is_polar": false, "nearest_neighbours_Å": {"Rh–Zn": 2.76, "Zr–Pd": 2.76, "Zr–Rh": 2.76}, "neighbours": {"Zr": "4 Rh at 2.76 Å, 4 Pd at 2.76 Å and 4 Zn at 2.94 Å [cuboctahedron]", "Rh": "4 Zr at 2.76 Å, 4 Zn at 2.76 Å and 4 Pd at 2.94 Å [cuboctahedron]", "Pd": "4 Zr at 2.76 Å, 4 Zn at 2.76 Å and 4 Rh at 2.94 Å [cuboctahedron]", "Zn": "4 Rh at 2.76 Å, 4 Pd at 2.76 Å and 4 Zr at 2.94 Å [cuboctahedron]"}, "lowest_mixture_of_other_formulas": [{"formula": "ZrPd2Zn", "space_group": "Pmmn", "share_of_atoms": 0.5, "formation_energy_eV_per_atom": -0.7, "structure_is_from": "OQMD"}, {"formula": "ZrRh2Zn", "space_group": "Fm-3m", "share_of_atoms": 0.5, "formation_energy_eV_per_atom": -0.848, "structure_is_from": "the Materials Project"}], "energy_above_that_mixture_meV_per_atom": 15}, "structure": {"cell": {"a": 4.162, "c": 7.249}, "sites": [["Zr", "2a", 0, 0, 0], ["Rh", "2c", 0, 0.5, 0.25], ["Pd", "2d", 0, 0.5, 0.75], ["Zn", "2b", 0, 0, 0.5]], "relaxed_in": "r²SCAN", "before_relaxation": {"source": "a calculated one from the Alexandria database", "space_group": "I-4m2", "cell": {"a": 4.181, "c": 7.38}, "sites": [["Zr", "2a", 0, 0, 0], ["Rh", "2c", 0, 0.5, 0.25], ["Pd", "2d", 0, 0.5, 0.75], ["Zn", "2b", 0, 0, 0.5]]}}, "notes_on_the_results": {"notes": ["The formation energy is relative to ω-Zr (lower in r²SCAN than its usual form), fcc Rh, fcc Pd (ferromagnetic in r²SCAN, unlike the real metal; the moments lower that metal by about 10 meV per Pd atom) and hcp Zn.", "No lower state came from starting with parallel or opposed spins."]}, "run_times": {"relaxation_and_ground_state": ["The learned potential PET-MAD, first guess at the structure, which DFT may not use (4 atoms): 16 s on 4 vCPUs (AMD EPYC).", "r²SCAN single point, 7 runs: from 6 s (4 atoms, 600 k-points, light settings) to 21 s (8 atoms, 300 k-points, spin-polarised, light settings) on 4 vCPUs (AMD EPYC), summing to 83 s.", "r²SCAN single point (8 atoms, 300 k-points, spin-polarised, light settings): 11 s on 16 vCPUs (AMD EPYC).", "r²SCAN relaxation (4 atoms, 600 k-points, 7 steps): 12 s on 4 vCPUs (AMD EPYC).", "r²SCAN relaxation (4 atoms, 3,456 k-points, 5 steps): 20 s on 16 vCPUs (Intel Xeon).", "r²SCAN single point with band energies (4 atoms, 800 k-points, bands at 301 k-points): 20 s on 4 vCPUs (AMD EPYC).", "Together these used 17 vCPU-minutes."]}}